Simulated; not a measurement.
{"formula": "CaZrTaIr2", "space_group": "I-4m2", "property": "plasma frequency and Fermi velocity", "method": {"name": "r²SCAN", "program": "The DFT code and BoltzTraP2 26.3.1", "known_error": "In our tests on 28 metals, its plasma frequencies missed the measured ones by 13% in the median and were mostly too high, most of all in the magnets Fe and FeSn, at 1.7 and 2.6 times the measured."}, "notes": ["BoltzTraP2 interpolated the bands from 180 irreducible k-points. The sums over the Fermi surface are at 300 K, without spin–orbit coupling. The plasma frequency is Drude's, unscreened. All electrons are taken to have one mean free path λ, which isn't calculated. Correlations that make electrons heavier are left out."], "structure": {"cell": {"a": 4.483, "c": 10.641}, "sites": [["Ca", "2a", 0, 0, 0], ["Zr", "2c", 0, 0.5, 0.25], ["Ta", "2d", 0, 0.5, 0.75], ["Ir", "4e", 0, 0, 0.3793]], "relaxed_in": "r²SCAN", "starting_structure": "a calculated one from the Open Quantum Materials Database"}, "values": {"plasma_frequency_eV": 3.49, "rms_fermi_velocity_1e5_m_per_s": 4.32, "resistivity_times_mean_free_path_1e-16_ohm_m2": 18.5, "lowest_plasma_frequency_eV": 3.41, "highest_plasma_frequency_eV": 3.64, "resistivity_times_mean_free_path_along_best_axis_1e-16_ohm_m2": 15.9, "resistivity_times_mean_free_path_along_worst_axis_1e-16_ohm_m2": 20.1}, "ground_state": {"method": "r²SCAN", "program": "dft", "energy_above_hull_meV_per_atom": 10, "magnetic_order": "none"}, "notes_on_the_results": {"notes": ["The plasma frequency is 3.41 eV in the ab plane and 3.64 along c, with a root mean square of 3.49. On their own k-mesh, these sums have 0.53 states per eV and atom at the Fermi level.", "The resistivity times λ is 20.1 × 10⁻¹⁶ Ω m² in the ab plane and 15.9 along c, with a harmonic mean of 18.5."]}, "run_times": {"this_property": ["r²SCAN single point with band energies, 3 runs (5 atoms, 400 k-points): from 12 s (bands at 89 k-points) to 37 s (bands at 320 k-points) on 4 vCPUs (AMD EPYC), summing to 72 s.", "BoltzTraP2, band interpolation and Boltzmann transport, 2 runs (5 atoms, 3 bands): 4 s (89 irreducible k-points) and 4 s (180 irreducible k-points) on 4 vCPUs (Intel Xeon).", "Together these used 5.3 vCPU-minutes."]}}